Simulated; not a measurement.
{"formula": "K2In2GeO6", "space_group": "C2/m", "property": "refractive index and optical absorption", "method": {"name": "r²SCAN by independent particles, moved to HSE06's gap, without excitons, local fields, phonons or spin–orbit coupling", "program": "dft", "known_error": "In our tests on 54 crystals with direct gaps over 1.2 eV, it missed the refractive index measured below the gap by 3% on average, while Abbe numbers were about a quarter too high, and absorption near the edge was often only half the measured."}, "notes": ["The onsets share the error of HSE06's gap. In our tests on 31 oxides and halides of Zn, Cd, Ga, In, Ge, Sn or Sb, HSE06's gap was nearly always narrower than the measured one, by 0.55 eV on average.", "The remaining notes are on the crystal's structure and ground state.", "The gap in r²SCAN is typically 20 to 30% too narrow, by our tests."], "structure": {"cell": {"a": 5.472, "b": 9.385, "c": 6.501, "beta": 106.6}, "sites": [["K", "4g", 0, 0.1694, 0], ["In", "4h", 0, 0.3346, 0.5], ["Ge", "2c", 0, 0, 0.5], ["O", "4i", 0.238, 0, 0.3305], ["O", "8j", 0.207, 0.151, 0.6712]], "relaxed_in": "r²SCAN", "starting_structure": "a calculated one from the Alexandria database"}, "values": {"refractive_index_at_long_wavelengths": 1.79, "electronic_permittivity": 3.21, "refractive_index_at_589_nm": 1.82, "refractive_index_at_589_nm_by_polarisation": {"perpendicular to the ab plane": 1.76, "along b": 1.85, "along a": 1.85}, "birefringence_at_long_wavelengths": 0.084, "birefringence_at_589_nm": 0.091, "abbe_number": 37, "onset_of_direct_absorption_at_1_per_μm_eV": 4.6, "onset_above_band_gap_eV": 0.66, "onset_of_direct_absorption_at_10_per_μm_eV": 5.12, "direct_absorption_at_589_nm_per_μm": 0, "efficiency_of_an_ideal_solar_cell_0.5_μm_thick_by_direct_absorption_percent": 0.0}, "ground_state": {"method": "r²SCAN", "program": "dft", "energy_above_hull_meV_per_atom": 65, "magnetic_order": "none"}, "notes_on_the_results": {"notes": ["Every transition is moved up by 1.00 eV, which makes the least direct gap 4.05 eV, as in HSE06. The band gap in HSE06 is 3.94 eV, and without phonons nothing is absorbed between the two.", "The transition across r²SCAN's least direct gap, at Γ, is forbidden or nearly so: its Kane energy 2|p|²/m is under 0.01 eV. The first transition at that point whose mean Kane energy is 1 eV or more lies 0.62 eV higher.", "Direct absorption that is under 1 per μm, but can still matter in a thick piece, begins at the least direct gap of 4.05 eV.", "Some polarisation reaches 1 per μm at 4.55 eV, and at 4.70 eV all of them do, a spread of 0.14 eV. The first polarisation lies along b and the last nearly perpendicular to the bc plane, 90° apart.", "Up to 11 eV, the mean ε₂, smoothed by 0.1 eV, has a peak of 3.6 at 9.4 eV."]}, "run_times": {"this_property": ["HSE06 single point with band energies (11 atoms, 63 k-points, bands at 7 k-points): 31 s on 16 vCPUs (Intel Xeon).", "r²SCAN single point with independent-particle optics (11 atoms, 100 k-points, 82 bands, k·p interpolation between the k-points): 62 s on 4 vCPUs (Intel Xeon).", "r²SCAN single point with independent-particle optics (11 atoms, 100 k-points, 1 k-point for the optics, 19 empty bands): 18 s on 4 vCPUs (Intel Xeon).", "Together these used 14 vCPU-minutes."]}}